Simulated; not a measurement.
{"formula": "Mg3O(CO3)2", "space_group": "I-42m", "property": "Bader charges", "method": {"name": "r²SCAN, with Bader's analysis of the density", "program": "our DFT code", "known_error": "In our tests on over 100 crystals, our DFT code's and VASP's mean charges of an element differed by 0.01 e in the median, and by about 0.3 e at most, in perchlorates, where our DFT code's match a calculation with all the electrons."}, "notes": ["Sites are numbered by element in the order of the structure's list, and are given only where an element's atoms differ by 0.05 e or more.", "A Bader charge is not an oxidation state: in a salt it's usually smaller, and in an alloy it also counts how the atoms share the space.", "Our own script averages the atoms' charges, and gives any maximum of the density on a bond between two like atoms of a non-metal or metalloid to those atoms.", "The remaining notes are on the crystal's structure and ground state.", "The gap in r²SCAN is typically 20 to 30% too narrow, by our tests."], "structure": {"cell": {"a": 8.836, "c": 8.086}, "sites": [["Mg", "4d", 0, 0.5, 0.25], ["Mg", "8f", 0.2829, 0, 0], ["C", "8i", 0.244, 0.244, 0.2763], ["O", "4c", 0, 0.5, 0], ["O", "8i", 0.1818, 0.1818, 0.8903], ["O", "16j", 0.1193, 0.2967, 0.2224]], "relaxed_in": "r²SCAN", "starting_structure": "a calculated one from the Alexandria database"}, "values": {"mean_charges_e": {"Mg": 1.76, "C": 2.4, "O": -1.44}, "charges_of_unlike_sites_e": {"O1": -1.68, "O2": -1.4, "O3": -1.4}, "mean_basin_volumes_Å3": {"Mg": 4.8, "C": 3.3, "O": 16.3}}, "ground_state": {"method": "r²SCAN", "program": "our DFT code", "energy_above_hull_meV_per_atom": 103, "magnetic_order": "none"}, "notes_on_the_results": {"notes": ["The basins leave out 15% of the cell, where the density is under 0.001 electrons per bohr³."]}, "run_times": {"this_property": ["Our DFT code, r²SCAN single point with Bader charges (24 atoms, 5×5×5 k-mesh): 33 s on 4 vCPUs (AMD EPYC)."]}}